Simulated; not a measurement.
{"series": "NH, at the vacancy that O257 leaves in a stack of amorphous HfO₂ on amorphous InGa₃Zn₂O₈, and in stacks made from the same glass, by the channel's share of In among In and Ga", "what_changes": "the channel's share of In among In and Ga, and with it the glass's own bonds and built-in field, as it rearranged when its cations were replaced. So a change between members is partly an accident of this small cell, and needn't have the sign of the mean over a film", "about": "These values are gathered from the members' own records, and the series may have further members that aren't given here. A pair of members is compared in the methods that have both. The methods disagree on it if two put it in opposite orders, each by more than any stated margin, and it's otherwise too close to tell if one is within that margin. Signs are counted likewise. A percentage is null where the mean size is within the margin. Agreement between methods doesn't show that they're right.", "quantities": [{"quantity": "the binding energy against the free atoms or radicals, in eV, with the Fermi level at mid-gap in the material that each member names", "methods_and_checks": ["Plane-wave PAW DFT, with waves that fade out about a cutoff of 510 eV and end at 561, the one k-point (¼, ¼, ¼) and 0.01 eV of Gaussian smearing. The meta-GGA r²SCAN and the screened hybrid HSE06 each relaxed all the atoms, at a fixed lattice. The learned potential PET-MAD proposed the forms. Each defect is in its lowest held charge, and a group such as OH is whole unless a note says otherwise. A layer's band edges are calculated apart, in the same functional on a k-mesh, and lined up by the potential at its inner atoms. They are the bulk material's, and lack a thin layer's confinement, though a monolayer's are those of the lone sheet. A crystal's have r²SCAN's shift from spin–orbit coupling, which nothing else has, and a glass's lie in the tails of its bands. Against 10 measured activation energies of H₂'s reaction with dangling bonds and of the H's loss, with zero-point terms, HSE06 was 0.35 eV off on average (16% of their size). That missed our marks, but beat predicting no change between like cases. The others' mean misses were: HISS 0.36 eV (17%), r²SCAN 0.39 eV (18%). At the Si and Ge of a channel, its barriers counted from H₂ in the gas were on average 0.33 eV too low (21%), and its energies to free an H atom 0.48 eV too high (18%). Some of the measured barriers count from H₂ dissolved in the oxide, which could move that first error by 0.1 eV (6%) either way. Those are all in Si, SiGe, SiC or SiO₂, and no other material's, passivant's or step's energy was checked. r²SCAN's anharmonic X–H stretches were on average 2.6% from 12 measured ones, some of them on free surfaces. That failed our check, as it did no better between like cases than predicting no change. Against 10 measured levels of dangling bonds at Si and SiC under SiO₂, HSE06 was 0.58 eV off on average (28% of the gap). That failed our check, as it did no better between like cases than predicting no change. On Si its +1/0 levels were on average 0.31 eV too low (28%), and its 0/−1 levels 0.13 eV too high (12%). On SiC those of a C adatom over a second-layer C, which may not be the measured centre, were 2.01 eV too high (62%). Against 46 measured levels of main-group defects in bulk crystals, placed in the middle of such stacks' channels, HSE06 gave a value for 43, and was 0.13 eV off on average (7% of the gap). That missed our marks, but beat predicting no change between like cases. Against 24 measured levels of transition metals placed likewise, HSE06 was 0.18 eV off on average (13% of the gap). That passed our check. Against 9 measured levels in insulators, which are less surely assigned, HSE06 gave a value for 7, and was 0.54 eV off on average (8% of the insulator's calculated gap), mostly too low. That missed our marks, but beat predicting no change between like cases. Against 36 measured valence offsets at insulators, HSE06 was 0.73 eV off on average (36% of their size), mostly too low. That missed our marks, but beat predicting no change between like cases. HSE06's isotropic hyperfine couplings were a median of 22% from 9 measured ones. That missed our marks, but beat predicting no change between like cases."], "members": [{"member": "25%: a vacancy of O, with amorphous InGa₃Zn₂O₈", "note": "At mid-gap HSE06 has the charge +2 when bare, and +6 with the passivant. Bare: In HSE06's charge +2 and +1 the atoms that have moved or rebonded reach nearly or right across the cell, so that form may need its own periodic images. In HSE06's charge +6 the group has come apart, as H262 has left it. In HSE06's charge +5 the group has come apart, as H262 has left it. In HSE06's charge +4 the group has come apart, as H262 has left it. In HSE06's charge +3 the group has come apart, as H262 has left it. In HSE06's charge +1 the group has come apart, as H262 has left it. In HSE06's charge +6 the passivated vacancy has moved or spread, by the test that the bare one has. Such a charge's energies and levels include that rearrangement. Bare: In r²SCAN charge +2 lies 0.51 eV lower, by its relaxation alone, once the defect has moved to a site nearby, which isn't counted here. Bare: In HSE06 these atoms have left their sites in the clean stack, by up to 1.5 Å: in charge +1, Zn51. The energies and levels of such a charge include that rearrangement. With the passivant: In HSE06 these atoms have left their sites in the clean stack, by up to 2.6 Å: in charge +6 and +5, Ga11, Zn42, O88 and O117; in charge +4 and +3, Ga11 and Zn42; in charge +2, Ga11. The energies and levels of such a charge include that rearrangement. With the passivant: In charge +1 the atoms ended in different forms in HSE06 and r²SCAN, so part of their difference is one of structure. With the passivant: In HSE06's charge +6, +5, +4 and +3 the stack has rebonded well beyond the defect, and an atom over 5 Å away has moved by over 1 Å. Its energy and levels include that rearrangement. "}, {"member": "75%: a vacancy of O, with amorphous In₃GaZn₂O₈", "note": "At mid-gap HSE06 has the charge +2 when bare, and 0 with the passivant. In HSE06's charge +6 the group has come apart, as H262 has left it. In HSE06's charge +5 the group has come apart, as H262 has left it. In HSE06's charge +4 the group has come apart, as H262 has left it. In HSE06's charge +3 the group has come apart, as H262 has left it. In HSE06's charge +2 the group has come apart, as H262 has left it. In HSE06's charge +1 the group has come apart, as H262 has left it. With the passivant: In HSE06 these atoms have left their sites in the clean stack, by up to 2.4 Å: in charge +6, O78, O201 and O210; in charge +5, +4, +3 and +2, O201. The energies and levels of such a charge include that rearrangement. With the passivant: In HSE06's charge +6 and +5 the stack has rebonded well beyond the defect, and an atom over 5 Å away has moved by over 1 Å. Its energy and levels include that rearrangement. ", "r²SCAN": 4.09}]}, {"quantity": "the energy that passivation takes up, in eV, with atoms exchanged with their elements and the Fermi level at mid-gap in the material that each member names", "methods_and_checks": ["Plane-wave PAW DFT, with waves that fade out about a cutoff of 510 eV and end at 561, the one k-point (¼, ¼, ¼) and 0.01 eV of Gaussian smearing. The meta-GGA r²SCAN and the screened hybrid HSE06 each relaxed all the atoms, at a fixed lattice. The learned potential PET-MAD proposed the forms. Each defect is in its lowest held charge, and a group such as OH is whole unless a note says otherwise. A layer's band edges are calculated apart, in the same functional on a k-mesh, and lined up by the potential at its inner atoms. They are the bulk material's, and lack a thin layer's confinement, though a monolayer's are those of the lone sheet. A crystal's have r²SCAN's shift from spin–orbit coupling, which nothing else has, and a glass's lie in the tails of its bands. Against 10 measured activation energies of H₂'s reaction with dangling bonds and of the H's loss, with zero-point terms, HSE06 was 0.35 eV off on average (16% of their size). That missed our marks, but beat predicting no change between like cases. The others' mean misses were: HISS 0.36 eV (17%), r²SCAN 0.39 eV (18%). At the Si and Ge of a channel, its barriers counted from H₂ in the gas were on average 0.33 eV too low (21%), and its energies to free an H atom 0.48 eV too high (18%). Some of the measured barriers count from H₂ dissolved in the oxide, which could move that first error by 0.1 eV (6%) either way. Those are all in Si, SiGe, SiC or SiO₂, and no other material's, passivant's or step's energy was checked. r²SCAN's anharmonic X–H stretches were on average 2.6% from 12 measured ones, some of them on free surfaces. That failed our check, as it did no better between like cases than predicting no change. Against 10 measured levels of dangling bonds at Si and SiC under SiO₂, HSE06 was 0.58 eV off on average (28% of the gap). That failed our check, as it did no better between like cases than predicting no change. On Si its +1/0 levels were on average 0.31 eV too low (28%), and its 0/−1 levels 0.13 eV too high (12%). On SiC those of a C adatom over a second-layer C, which may not be the measured centre, were 2.01 eV too high (62%). Against 46 measured levels of main-group defects in bulk crystals, placed in the middle of such stacks' channels, HSE06 gave a value for 43, and was 0.13 eV off on average (7% of the gap). That missed our marks, but beat predicting no change between like cases. Against 24 measured levels of transition metals placed likewise, HSE06 was 0.18 eV off on average (13% of the gap). That passed our check. Against 9 measured levels in insulators, which are less surely assigned, HSE06 gave a value for 7, and was 0.54 eV off on average (8% of the insulator's calculated gap), mostly too low. That missed our marks, but beat predicting no change between like cases. Against 36 measured valence offsets at insulators, HSE06 was 0.73 eV off on average (36% of their size), mostly too low. That missed our marks, but beat predicting no change between like cases. HSE06's isotropic hyperfine couplings were a median of 22% from 9 measured ones. That missed our marks, but beat predicting no change between like cases."], "members": [{"member": "25%: a vacancy of O, with amorphous InGa₃Zn₂O₈", "note": "At mid-gap HSE06 has the charge +2 when bare, and +6 with the passivant. Bare: In HSE06's charge +2 and +1 the atoms that have moved or rebonded reach nearly or right across the cell, so that form may need its own periodic images. In HSE06's charge +6 the group has come apart, as H262 has left it. In HSE06's charge +5 the group has come apart, as H262 has left it. In HSE06's charge +4 the group has come apart, as H262 has left it. In HSE06's charge +3 the group has come apart, as H262 has left it. In HSE06's charge +1 the group has come apart, as H262 has left it. In HSE06's charge +6 the passivated vacancy has moved or spread, by the test that the bare one has. Such a charge's energies and levels include that rearrangement. Bare: In r²SCAN charge +2 lies 0.51 eV lower, by its relaxation alone, once the defect has moved to a site nearby, which isn't counted here. Bare: In HSE06 these atoms have left their sites in the clean stack, by up to 1.5 Å: in charge +1, Zn51. The energies and levels of such a charge include that rearrangement. With the passivant: In HSE06 these atoms have left their sites in the clean stack, by up to 2.6 Å: in charge +6 and +5, Ga11, Zn42, O88 and O117; in charge +4 and +3, Ga11 and Zn42; in charge +2, Ga11. The energies and levels of such a charge include that rearrangement. With the passivant: In charge +1 the atoms ended in different forms in HSE06 and r²SCAN, so part of their difference is one of structure. With the passivant: In HSE06's charge +6, +5, +4 and +3 the stack has rebonded well beyond the defect, and an atom over 5 Å away has moved by over 1 Å. Its energy and levels include that rearrangement. ", "HSE06": -2.0}, {"member": "75%: a vacancy of O, with amorphous In₃GaZn₂O₈", "note": "At mid-gap HSE06 has the charge +2 when bare, and 0 with the passivant. In HSE06's charge +6 the group has come apart, as H262 has left it. In HSE06's charge +5 the group has come apart, as H262 has left it. In HSE06's charge +4 the group has come apart, as H262 has left it. In HSE06's charge +3 the group has come apart, as H262 has left it. In HSE06's charge +2 the group has come apart, as H262 has left it. In HSE06's charge +1 the group has come apart, as H262 has left it. With the passivant: In HSE06 these atoms have left their sites in the clean stack, by up to 2.4 Å: in charge +6, O78, O201 and O210; in charge +5, +4, +3 and +2, O201. The energies and levels of such a charge include that rearrangement. With the passivant: In HSE06's charge +6 and +5 the stack has rebonded well beyond the defect, and an atom over 5 Å away has moved by over 1 Å. Its energy and levels include that rearrangement. ", "HSE06": 0.2, "HISS": 0.04}]}, {"quantity": "the level +6/+5 with the passivant, in eV over the valence edge of the material that each member names"}, {"quantity": "the level +5/+4 with the passivant, in eV over the valence edge of the material that each member names"}, {"quantity": "the level +4/+3 with the passivant, in eV over the valence edge of the material that each member names"}, {"quantity": "the level +3/+2 with the passivant, in eV over the valence edge of the material that each member names"}, {"quantity": "the level +2/+1 with the passivant, in eV over the valence edge of the material that each member names"}, {"quantity": "the level +1/0 with the passivant, in eV over the valence edge of the material that each member names"}]}